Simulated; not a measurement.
{"formula": "Zn2MnTeO6", "space_group": "C2/c", "property": "orbital make-up of the electronic states", "method": {"name": "r²SCAN+U (U = 1.7 eV on Mn), with Löwdin's projections of the states", "program": "our DFT code", "known_error": "In our tests on eleven compounds of Cr to Ni, VASP's U, which acts on other orbitals than our DFT code's, gave the d states 1 to 9 points more of the valence edge, in one made the lowest empty state another band's, and moved the d states' centre up by up to 0.4 eV and the anion's p down by up to 0.6 in the five where those were compared, while another choice of orbitals often changes a share by 10 to 60% of itself."}, "notes": ["Our DFT code projects the states on free atoms' orbitals, made orthogonal by Löwdin's method, and our own script averages over energy, so counts and shares are approximate.", "A shell's centre is the mean energy of the middle 80% of its filled states, over all its element's atoms, and its marks are the means around their 10% and 90% points. Its count includes its share of the bonds, so a formally empty shell has one too.", "What a shell has below the lowest energy that is counted, as in the 2s bands of N, O and F, is left out, so its count can be short.", "In our tests against measurement (in arXiv:1505.05245 and arXiv:2007.11150), r²SCAN put the d states of Zn and Cd 1.6 to 3.2 eV too high.", "Energies are from the valence-band top, and states are counted down to −12 eV, or −17 for Zn 3d and Te 5s. A shell may have gaps between its marks, so its centre is a mean and needn't be a level. Weight in a distant band can pull a mark far out, and the centre too.", "The U lowers the filled states of the shell that it acts on and raises the empty ones, so these figures depend on its size.", "The shares of the highest filled and the lowest empty state are means over any states that are degenerate with them. Those within 0.3 eV can differ, since a flatter band nearby can outweigh that state.", "These states are calculated without spin–orbit coupling, which would split Te 5p.", "The remaining notes are on the crystal's structure and ground state.", "In our tests on oxides of divalent Mn or Ni, the gap in r²SCAN with a U was mostly too narrow, by up to 1.8 eV.", "r²SCAN+U can choose the wrong magnetic order, or give one to a crystal that really has none."], "caution": "Some of these results are doubtful; see the notes after them.", "values": {"filled_shells": {"Zn 3d": {"electrons_per_atom": 9.9, "centre_eV": -5.61, "lower_mark_eV": -6.8, "upper_mark_eV": -3.4}, "Mn 3d": {"electrons_per_atom": 5.2, "centre_eV": -2.45, "lower_mark_eV": -5.0, "upper_mark_eV": -0.3}, "Te 5s": {"electrons_per_atom": 0.7, "centre_eV": -11.1, "lower_mark_eV": -11.3, "upper_mark_eV": -8.5}, "Te 5p": {"electrons_per_atom": 1.2, "centre_eV": -6.97, "lower_mark_eV": -7.8, "upper_mark_eV": -4.1}, "O 2p": {"electrons_per_atom": 5.2, "centre_eV": -4.1, "lower_mark_eV": -7.4, "upper_mark_eV": -1.9}}, "shares_within_0.3_eV_of_the_valence_band_top_percent": {"Mn 3d": 50, "O 2p": 44, "Zn 3d": 1, "Te 5p": 1, "the rest": 4}, "shares_within_0.3_eV_of_the_conduction_band_bottom_percent": {"O 2p": 20, "Te 5s": 16, "Mn 3d": 1, "the rest": 62}, "shares_of_the_highest_filled_state_percent": {"O 2p": 47, "Mn 3d": 47, "Zn 3d": 2, "Te 5p": 1, "the rest": 3}, "shares_of_the_lowest_empty_state_percent": {"O 2p": 16, "Te 5s": 16, "Mn 3d": 1, "the rest": 67}}, "structure": {"cell": {"a": 9.602, "b": 9.184, "c": 5.418, "beta": 97.12}, "sites": [["Zn", "8f", 0.1822, 0.097, 0.2984], ["Mn", "4e", 0, 0.4146, 0.25], ["Te", "4e", 0, 0.768, 0.25], ["O", "8f", 0.1032, 0.2461, 0.0734], ["O", "8f", 0.1126, 0.3931, 0.6337], ["O", "8f", 0.1264, 0.0906, 0.6381]], "relaxed_in": "r²SCAN+U (U = 1.7 eV on Mn)", "starting_structure": "a calculated one from the Alexandria database"}, "ground_state": {"method": "r²SCAN+U", "program": "our DFT code", "energy_above_hull_meV_per_atom": 13, "magnetic_order": "antiferromagnetic"}, "notes_on_the_results": {"notes": ["The rest of the states lies in shells that aren't named, such as most elements' outer s, or in no orbital, as between the atoms. At the conduction-band bottom it is so large that the named shells are a poor description. Most metals' empty p shells aren't projected on, so their neighbours' counts and shares take in part of that weight."]}, "run_times": {"this_property": ["Our DFT code, r²SCAN+U single point with density of states (20 atoms, 150 k-points, 891-point k-mesh for the density of states, spin-polarised): 3.0 min on 16 vCPUs (AMD EPYC)."]}}